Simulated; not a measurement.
{"formula": "KCr2SnO8", "space_group": "P1", "property": "Bader charges", "method": {"name": "r²SCAN+U (U = 1 eV on Cr), with Bader's analysis of the density", "program": "our DFT code", "known_error": "In our tests on over 100 crystals, our DFT code's and VASP's mean charges of an element differed by 0.01 e in the median, and by about 0.3 e at most, in perchlorates, where our DFT code's match a calculation with all the electrons."}, "notes": ["Sites are numbered by element in the order of the structure's list, and are given only where an element's atoms differ by 0.05 e or more.", "A Bader charge is not an oxidation state: in a salt it's usually smaller, and in an alloy it also counts how the atoms share the space.", "Our own script averages the atoms' charges, and gives any maximum of the density on a bond between two like atoms of a non-metal or metalloid to those atoms.", "The values leave out spin–orbit coupling.", "The remaining notes are on the crystal's structure and ground state.", "r²SCAN+U can choose the wrong magnetic order, or give one to a crystal that really has none.", "With a U, an order of the d orbitals can distort a crystal far more than it really does."], "values": {"mean_charges_e": {"K": 0.9, "Cr": 2.18, "Sn": 2.64, "O": -0.99}, "charges_of_unlike_sites_e": {"Cr1": 2.22, "Cr2": 2.14, "O1": -1.0, "O2": -0.99, "O3": -1.1, "O4": -0.76, "O5": -0.86, "O6": -1.1, "O7": -0.99, "O8": -1.1}, "mean_basin_volumes_Å3": {"K": 19.9, "Cr": 7.6, "Sn": 10.0, "O": 17.0}}, "structure": {"cell": {"a": 5.16, "b": 5.247, "c": 7.671, "alpha": 88.41, "beta": 88.91, "gamma": 61.38}, "sites": [["K", "1a", 0, 0, 0], ["Cr", "1a", 0.3282, 0.3424, 0.2663], ["Cr", "1a", 0.6399, 0.6619, 0.7353], ["Sn", "1a", 0.9847, 0.9975, 0.5114], ["O", "1a", 0.0763, 0.6676, 0.333], ["O", "1a", 0.2513, 0.0843, 0.3386], ["O", "1a", 0.2939, 0.7164, 0.6768], ["O", "1a", 0.3239, 0.3473, 0.0594], ["O", "1a", 0.6432, 0.7129, 0.9403], ["O", "1a", 0.6637, 0.9397, 0.6226], ["O", "1a", 0.6649, 0.2687, 0.3281], ["O", "1a", 0.9041, 0.3268, 0.6715]], "relaxed_in": "r²SCAN+U (U = 1 eV on Cr)", "starting_structure": "a calculated one from the Alexandria database"}, "ground_state": {"method": "r²SCAN+U", "program": "our DFT code", "energy_above_hull_meV_per_atom": 97, "magnetic_order": "antiferromagnetic"}, "notes_on_the_results": {"notes": ["The remaining notes are on the crystal's structure and ground state.", "The crystal's relaxation began in space group P-3 with 12 atoms in the primitive cell, and didn't keep that symmetry.", "In our tests on oxides of tetravalent or pentavalent Cr, so narrow a gap in r²SCAN with a U was typically a quarter of HSE06's. So it may be several times too narrow, though the only one that we could set against measurement was too wide."]}, "run_times": {"this_property": ["Our DFT code, r²SCAN+U single point with Bader charges (24 atoms, 112 k-points, spin-polarised): 43 s on 16 vCPUs (AMD EPYC)."]}}